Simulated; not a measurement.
{"formula": "YCu2Sn2", "space_group": "P4/nmm", "property": "electron–phonon coupling and superconductivity", "method": {"name": "An attempt at harmonic phonons and their coupling to the electrons by linear response in PBEsol, with spin–orbit coupling", "program": "dft", "known_error": "In our tests on 11 heavy superconductors it gave 0.4 to 3.4 times the measured transition temperatures, and typically 0.8 times."}, "notes": ["The second relaxation has no spin–orbit coupling.", "It's in PBEsol since we don't run r²SCAN's linear response with spin–orbit coupling.", "The remaining notes are on the crystal's structure and ground state.", "r²SCAN puts grey tin, the reference for Sn, about 0.1 eV per atom too far below white tin, the metal (against the real difference in Mehl et al., arXiv:2010.07168). So a metal's formation energy can be about 0.1 eV too high for each Sn atom, as our fit to measured intermetallics also finds, with a wide scatter. That changes its energy above the hull only where elemental Sn is a competing phase."], "caution": "The crystal's structure or ground state is in some doubt; see the notes after the results.", "structure": {"origin_choice": 2, "cell": {"a": 4.342, "c": 10.741}, "sites": [["Y", "2c", 0.25, 0.25, 0.235], ["Cu", "2a", 0.75, 0.25, 0], ["Cu", "2c", 0.25, 0.25, 0.6394], ["Sn", "2b", 0.75, 0.25, 0.5], ["Sn", "2c", 0.25, 0.25, 0.8703]], "relaxed_in": "r²SCAN", "starting_structure": "a calculated one from the Materials Project"}, "values": {"electron_phonon_coupling_lambda": null, "superconducting_temperature_K": null}, "ground_state": {"method": "r²SCAN", "program": "dft", "energy_above_hull_meV_per_atom": 48, "magnetic_order": "none"}, "notes_on_the_results": {"notes": ["No value is given. In PBEsol it has an imaginary harmonic phonon, of 3.8i meV at Γ. The crystal may distort, or be held by its atoms' own motion, or the functional may be wrong. A mode this small can also come from too few k-points. Over the two modes of that frequency, Cu has 52% of the atoms' mean square displacement and Sn 38%. That displacement is 100% in the plane of a and b. Of the mean square motion between Cu and its nearest neighbours (Sn), nearly all is across the bonds. For the linear response, the crystal was first relaxed again in PBEsol, where its volume is 2.3% smaller.", "The remaining notes are on the crystal's structure and ground state.", "Learned potentials relaxed some other structures of this formula and put them higher, and DFT didn't calculate them, so one may still be lower."]}, "run_times": {"this_property": ["PBEsol single point, 2 runs (10 atoms): 7 s (64 k-points) and 15 s (432 k-points) on 4 vCPUs (AMD EPYC).", "PBEsol relaxation (10 atoms, 196 k-points, 5 steps): 17 s on 4 vCPUs (AMD EPYC).", "PBEsol+SOC DFPT electron–phonon coupling with its ground state, Boltzmann resistivity and Eliashberg equations, stopped early after an imaginary phonon (10 atoms, 216 k-points, 8-point q-mesh): 10 min on 60 vCPUs (Intel Xeon).", "Together these used 10 vCPU-hours."]}}